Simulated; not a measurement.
{"formula": "CdSe", "space_group": "P6_3mc", "property": "the elastic constants, and the bulk, shear and Young's moduli, in a hybrid", "method": {"name": "small strains in a hybrid, starting from the crystal as relaxed in B3LYP", "program": "dft", "run_in": "B3LYP", "as_run": ["The DFT code strained the relaxed crystal in B3LYP. Its stresses are corrected for a coarse k-mesh by runs of r²SCAN."], "in_general": "The crystal is strained slightly along each independent direction, in the hybrid that relaxed it and its own magnetic order. Each cell's atoms are relaxed on a coarse k-mesh, and r²SCAN's change of stress on a fine one corrects for that, except in a magnetic or correlated insulator, or where a strain nearly closes r²SCAN's gap. The moduli are Hill's means at 0 K. The DFT code relaxes the crystal and each strained cell's atoms, and gives the stresses. Our own scripts combine them and fit the constants."}, "notes": ["The DFT code strained the relaxed crystal in B3LYP. Its stresses are corrected for a coarse k-mesh by runs of r²SCAN."], "structure": {"cell": {"a": 4.415, "c": 7.21}, "sites": [["Cd", "2b", "1/3", "2/3", 0], ["Se", "2b", "1/3", "2/3", 0.3755]], "relaxed_in": "B3LYP", "starting_structure": "a measured one from the Crystallography Open Database"}, "values": {"bulk_modulus_in_GPa": 44, "shear_modulus_in_GPa": 17, "Young's_modulus_in_GPa": 44}, "notes_on_the_results": {"notes": ["Elastic constants in GPa (atoms relaxed under strains of about 1%, x along a and y in the plane of a and b): C₁₁ = 67.8, C₁₂ = 35.6, C₁₃ = 28.9, C₃₃ = 76.1, C₄₄ = 14.4.", "A polycrystal, by Hill's mean: bulk modulus 44.3 GPa, shear modulus 16.6 GPa, Young's modulus 44.3 GPa, Poisson's ratio 0.33.", "Held at the hybrid's lattice and not its own, and with its atoms relaxed, r²SCAN gives a bulk modulus of 40.1 GPa and a shear modulus of 16.0 GPa."]}, "run_times": {"this_calculation": ["r²SCAN relaxation in a fixed cell for the elastic constants, 3 runs (4 atoms, 600 k-points, 2 steps): 16 to 20 s each on 4 vCPUs (AMD EPYC), summing to 52 s.", "r²SCAN relaxation in a fixed cell for the elastic constants, 2 runs (4 atoms, 600 k-points, 3 steps): 21 to 42 s each on 16 vCPUs (AMD EPYC).", "B3LYP relaxation in a fixed cell for the elastic constants, 4 runs (4 atoms, 75 k-points, 1 step): 14 to 41 s each on 16 vCPUs, summing to 96 s.", "r²SCAN single point for the elastic constants, 8 runs (4 atoms): from 2 s (75 k-points) to 19 s (600 k-points) on 4 vCPUs (AMD EPYC), summing to 61 s.", "Together these used 50 vCPU-minutes."]}}